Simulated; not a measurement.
{"formula": "La4SiSeS2", "space_group": "P2/m", "property": "band gap", "method": {"name": "HSE06, without phonons or spin–orbit coupling", "program": "dft", "known_error": "In our tests HSE06 closed several narrow gaps, of up to 0.3 eV, and an optical one of 0.75 eV. A zero can also be false where the real crystal has a lower symmetry."}, "notes": ["The calculation keeps the crystal's symmetry, so it could miss a gap that needs orbitals or charges to order, or atoms to pair."], "structure": {"cell": {"a": 7.338, "b": 4.266, "c": 7.409, "beta": 109.49}, "sites": [["La", "2m", 0.2555, 0, 0.759], ["La", "2n", 0.2522, 0.5, 0.2457], ["Si", "1a", 0, 0, 0], ["Se", "1f", 0, 0.5, 0.5], ["S", "1e", 0.5, 0.5, 0], ["S", "1g", 0.5, 0, 0.5]], "relaxed_in": "r²SCAN+rVV10", "starting_structure": "a calculated one from the Alexandria database"}, "values": {"band_gap_eV": 0.0}, "ground_state": {"method": "r²SCAN+rVV10", "program": "dft", "energy_above_hull_meV_per_atom": 16, "band_gap_eV": 0.0, "magnetic_order": "none"}, "run_times": {"this_property": ["HSE06 single point with band energies (8 atoms, 80 k-points, bands at 8 k-points): 3.9 min on 16 vCPUs (AMD EPYC)."]}}